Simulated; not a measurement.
{"defect": "a vacancy of O", "passivant": "S", "place": "0.3 Å into the Si₀.₅Ge₀.₅ from interface 1, strained Si₀.₅Ge₀.₅(001) under SiO₂", "stack": "SiO₂ on strained Si₀.₅Ge₀.₅(001)", "series": ["the passivants of one O vacancy (at O208, a vacancy of O) in a stack of SiO₂ on strained Si₀.₅Ge₀.₅(001), by the passivant", "S, at the vacancy that O208 leaves in a stack of SiO₂ on Si(001) (model 3), and in stacks of the same bonding, by the channel's share of Ge"], "model": "The clean cell has 208 atoms and is 10.9 × 10.9 Å in the plane. It repeats 18 Å of Si₀.₅Ge₀.₅ and 12 Å of amorphous SiO₂, with no vacuum. In the plane the Si₀.₅Ge₀.₅ has r²SCAN's lattice constant of Si (a = 5.444 Å). The alloy is ordered, but its atoms that bond to the film's anions are all Si, and so are those that bear H. Its band edges are those of a 16-atom cell, which in r²SCAN lay within 0.06 eV (about 10% of the gap) of the mean of six random 64-atom ones. The film is one small, fully bonded network of about 2.2 g/cm³, which stands in for the glass. The channel's atoms with one, two and three bonds to O number 2, 5 and 2 at interface 1, and 2, 5 and 0 at interface 2. The cell has the bonds of a model of SiO₂ on Si(001). That is one of 48 networks that were annealed by switching bonds under a model of springs, with six H atoms on chosen sorts of site. The learned potential PET-MAD relaxed the lowest, and r²SCAN chose among eight for a low energy, a clean gap, a small field in the channel and a usual density. The cell was aged until 47 anneals and pushes with PET-MAD proposed nothing that r²SCAN put 0.01 eV lower. r²SCAN then relaxed its atoms and its period. A real interface has many local structures, and this is only one. The disorder of so small a cell leaves a built-in field of about 0.5 V/nm in the film, in HSE06, which shifts its levels with depth.", "method": "Plane-wave PAW DFT in our DFT code, with waves that fade out about a cutoff of 510 eV and end at 561, the one k-point (¼, ¼, ¼) and 0.01 eV of Gaussian smearing. The meta-GGA r²SCAN and the screened hybrid HSE06 each relaxed all the atoms, at a fixed lattice. The learned potential PET-MAD, which knows no charge, relaxed 46 starts of the bare defect and 46 with the passivant, and proposed their forms. Rough neutral single points, and then the relaxed states' orbitals, suggested which charges could be stable with the Fermi level between about -1.6 and 2.5 eV on HSE06's scale below. No charge past ±4 was tried, nor past ±2 in a cell that differs from the clean one only by an O atom or an added H. r²SCAN relaxed the likeliest forms, and any that were built by rule, with the charge +2, +1 or 0 when bare and 0 with the passivant. In each charge that the bare defect or the passivated one held, it also relaxed any new form among the lowest two that another learned potential found from those forms and 32 or more distortions. For the bare and the passivated defect that search had two rounds, whose starts and forms are counted together, repeats included. The second had more and other distortions, and handed up to twice as many forms to r²SCAN. HSE06 relaxed the lowest of them, and further starts. Each charge's lowest state was then solved again with a free spin and a search for lower electronic states. A charge counts only if it stays at the defect, and its periodic images are removed by this study's own solution of Komsa and Pasquarello's model for layered dielectrics. The single points are only of the charges that HSE06 holds. So small a cell can't show a shallow level. A layer's band edges are calculated apart, in the same functional on a k-mesh, and lined up by the potential at its inner atoms. They are the bulk material's, and lack a thin layer's confinement, though a monolayer's are those of the lone sheet. A crystal's have r²SCAN's shift from spin–orbit coupling, which nothing else has, and a glass's lie in the tails of its bands. No energy has vibrations or temperature.", "known_errors": "Against 10 measured activation energies of H₂'s reaction with dangling bonds and of the H's loss, with zero-point terms, HSE06 was 0.35 eV off on average (16% of their size). That missed our marks, but beat predicting no change between like cases. The others' mean misses were: HISS 0.36 eV (17%), r²SCAN 0.39 eV (18%). At the Si and Ge of a channel, its barriers counted from H₂ in the gas were on average 0.33 eV too low (21%), and its energies to free an H atom 0.48 eV too high (18%). Some of the measured barriers count from H₂ dissolved in the oxide, which could move that first error by 0.1 eV (6%) either way. Those are all in Si, SiGe, SiC or SiO₂, and no other material's, passivant's or step's energy was checked. r²SCAN's anharmonic X–H stretches were on average 2.6% from 12 measured ones, some of them on free surfaces. That failed our check, as it did no better between like cases than predicting no change. Against 10 measured levels of dangling bonds at Si and SiC under SiO₂, HSE06 was 0.58 eV off on average (28% of the gap). That failed our check, as it did no better between like cases than predicting no change. On Si its +1/0 levels were on average 0.31 eV too low (28%), and its 0/−1 levels 0.13 eV too high (12%). On SiC those of a C adatom over a second-layer C, which may not be the measured centre, were 2.01 eV too high (62%). Against 46 measured levels of main-group defects in bulk crystals, placed in the middle of such stacks' channels, HSE06 gave a value for 43, and was 0.13 eV off on average (7% of the gap). That missed our marks, but beat predicting no change between like cases. Against 24 measured levels of transition metals placed likewise, HSE06 was 0.18 eV off on average (13% of the gap). That passed our check. Against 9 measured levels in insulators, which are less surely assigned, HSE06 gave a value for 7, and was 0.54 eV off on average (8% of the insulator's calculated gap), mostly too low. That missed our marks, but beat predicting no change between like cases. Against 36 measured valence offsets at insulators, HSE06 was 0.73 eV off on average (36% of their size), mostly too low. That missed our marks, but beat predicting no change between like cases. HSE06's isotropic hyperfine couplings were a median of 22% from 9 measured ones. That missed our marks, but beat predicting no change between like cases. This stack's HSE06 barrier for electrons from Si₀.₅Ge₀.₅ into amorphous SiO₂, as a mean over its interfaces, is 0.70 eV (23%) under one laboratory's measurement. A 4×4 k-mesh moved r²SCAN's formation energies of seven defects by up to 0.03 eV (about 1%) in a stack on Si that is 12 Å wide, and a Si vacancy's by 0.18 eV (about 5%) in one of 11 Å. The search for forms had one round unless the method says two, and it can miss a lower one, above all in a glass. After one round, a harder search put some charge over 0.1 eV lower in r²SCAN in 18 of 70 random defects, by 0.55 eV on average (19% of those formation energies) and up to 1.3. After two, a third round did so in 8 of 50 others, by 0.47 eV on average (23% of those formation energies) and up to 1.0. A state with fewer than two unpaired electrons had our DFT code's light search for lower electronic states, and its standard one lowered none of 180 such states. In 139 defects, VASP's r²SCAN levels on the same structures differed by 0.02 eV on average (0.8% of the first layer's HSE06 gap). In 73 cases drawn at random, a wider search from another seed found a passivated form over 0.1 eV lower in r²SCAN for 21, by up to 3.44 eV (74% of its binding energy). In 69 cases, VASP's r²SCAN binding energy on the same structures differed by 0.03 eV on average (0.5%).", "notes": ["Bare: Other charges were tried only in r²SCAN, which gave none that HSE06 took up. This cell can't show a shallow level.", "With the passivant: No other charge was run, as no form had an orbital at the defect that could take one in that range. This cell can't show a shallow level.", "With the passivant: The defect may have further levels in its own layer's wider gap, since a charge whose orbital lies in the bands of Si₀.₅Ge₀.₅ can't be kept on it here."], "conventions": "Edges, levels and orbitals count from each functional's own valence edge of Si₀.₅Ge₀.₅, where that layer comes nearest to the bare defect. A built-in field makes that edge vary with depth, which moves any energy that changes the charge. A binding energy is what it takes to remove the passivant, and a reaction energy is negative where passivation gives energy off. A solid element has its r²SCAN structure, a dense k-mesh, and no spin unless it's Cr, Mn, Fe, Co or Ni. An energy at an edge or at mid-gap has the Fermi level there in Si₀.₅Ge₀.₅, and each defect in its lowest held charge. Atoms keep their numbers in the clean stack, added ones follow those, and z runs across the layers. Each near atom is at its periodic image nearest the defect, so a bond may cross the cell's edge. An IAO charge is an atom's charge in our DFT code's intrinsic atomic orbitals.", "band_edges_eV": {"HSE06": {"Si₀.₅Ge₀.₅": {"valence": 0.0, "conduction": 0.74}, "amorphous SiO₂": {"valence": -3.99, "conduction": 3.48}}, "HISS": {"Si₀.₅Ge₀.₅": {"valence": 0.0, "conduction": 0.98}, "amorphous SiO₂": {"valence": -4.53, "conduction": 4.01}}, "TASK": {"Si₀.₅Ge₀.₅": {"valence": 0.0, "conduction": 0.72}, "amorphous SiO₂": {"valence": -3.81, "conduction": 4.69}}, "r²SCAN": {"Si₀.₅Ge₀.₅": {"valence": 0.0, "conduction": 0.42}, "amorphous SiO₂": {"valence": -3.38, "conduction": 2.99}}, "G₀W₀ from HSE06, in the bulk crystal, on HSE06's scale, with no like correction to the defect's levels": {"known_error": "G₀W₀'s edges aren't shown to be better than the hybrids'. It has no vertex terms or vibrations, its gap of Si is 1.41 eV, or 26% over the 1.12 measured at room temperature, and a start from r²SCAN made seven crystals' gaps 6 to 15% narrower.", "Si₀.₅Ge₀.₅": {"valence": -0.55, "conduction": 0.43}}}, "binding_energy_eV": {"against a free S atom": {"with both in charge 0": {"HSE06": 4.73, "HISS": 4.89, "r²SCAN": 4.92}, "at the valence edge": {"HSE06": 4.73, "HISS": 4.89, "r²SCAN": 4.92}, "at mid-gap": {"HSE06": 4.73, "HISS": 4.89, "r²SCAN": 4.92}, "at the conduction edge": {"HSE06": 4.73, "HISS": 4.89, "r²SCAN": 4.92}}}, "reaction_energy_at_mid-gap_eV": {"exchanging atoms with orthorhombic S₈": {"HSE06": -1.88, "HISS": -2.2, "r²SCAN": -1.98}, "from H₂S, giving off H₂": {"HSE06": -1.46, "HISS": -1.7, "r²SCAN": -1.69}}, "effect on the gap of Si₀.₅Ge₀.₅": {"bare, it is neutral across the gap; with the passivant, it is neutral across the gap": ["HSE06", "HISS", "r²SCAN"]}, "lowest_held_charges_as_the_Fermi_level_rises_through_that_gap": {"bare": {"HSE06": ["0"], "HISS": ["0"], "TASK": ["0"], "r²SCAN": ["0"]}, "passivated": {"HSE06": ["0"], "HISS": ["0"], "r²SCAN": ["0"]}}, "charge_transition_levels_eV": {"bare": "No deep level was found.", "passivated": "No deep level was found."}, "agreement_of_the_functionals": {"spread_of_the_binding_energy_at_mid-gap": "0.19 eV, or 4% of HSE06's binding energy", "all_give_the_reaction_with_the_elements_one_sign": true, "all_give_one_effect_on_the_gap": true}, "bare_at_mid-gap_in_HSE06": [{"charge": "0", "net_spin_moment_mu_B": 0, "atoms": [{"atom": "Si99", "bonds_angstrom": {"O190": 1.657, "Si92": 2.361, "Ge91": 2.398, "Si98": 2.613}, "bond_angles_degrees": [99.5, 102.9, 105.4, 107.1, 111.6, 127.8], "iao_charge": 0.58, "iao_charge_in_the_clean_stack": 1.11}, {"atom": "Si98", "bonds_angstrom": {"O203": 1.658, "Ge95": 2.321, "Si90": 2.322, "Si99": 2.613}, "bond_angles_degrees": [96.2, 102.0, 108.2, 109.8, 111.8, 128.6], "iao_charge": 0.58, "iao_charge_in_the_clean_stack": 1.08}], "distances_across_the_defect_angstrom": {"Si99–Si98": 2.61}, "new_bonds_angstrom": {"Si98–Si99": 2.61}, "largest_move_of_a_host_atom_angstrom": {"within 5 Å": 0.28, "beyond": 0.21}, "included_correction_for_periodic_images_eV": 0.0}], "passivated_in_HSE06": [{"charge": "0", "net_spin_moment_mu_B": 0, "atoms": [{"atom": "S209", "bonds_angstrom": {"Si99": 2.121, "Si98": 2.132}, "bond_angles_degrees": [109.1], "iao_charge": -0.37}], "new_bonds_angstrom": {"Si98–S209": 2.13, "Si99–S209": 2.12}, "largest_move_of_a_host_atom_angstrom": {"within 5 Å": 0.5, "beyond": 0.32}, "included_correction_for_periodic_images_eV": 0.0, "near_atoms_angstrom": {"S209": [0.0, 0.0, 0.0], "Si99": [-1.37, 1.09, -1.2], "Si98": [1.28, -1.14, -1.27], "O190": [-2.16, 1.88, -0.01], "O203": [2.2, -1.95, -0.2], "O200": [1.79, 1.97, 1.59], "O108": [-0.78, -2.99, -0.9], "Si90": [-0.09, -2.61, -2.38], "Si92": [-0.27, 2.58, -2.61], "Ge95": [2.75, 0.14, -2.47], "O166": [-1.47, -0.55, 3.37], "Si105": [2.27, 2.97, 0.38], "Ge91": [-2.87, -0.2, -2.51], "O183": [0.01, 1.74, 3.5], "O157": [0.18, -2.56, 2.97], "Si117": [1.54, 2.16, 3.18], "Si123": [3.38, -2.27, 0.83]}}], "higher_forms_with_the_passivant": {"charge 0": {"HSE06": [{"eV_higher": 0.16, "net_spin_moment_mu_B": 0, "new_bonds_angstrom": {"Si90–Ge95": 2.59, "Si98–O108": 1.63, "Si98–S209": 2.12, "Si99–S209": 2.13}, "broken_bonds_angstrom": {"Si90–O108": 3.28, "Ge95–Si98": 3.41}}], "r²SCAN": [{"eV_higher": 0.1, "net_spin_moment_mu_B": 0, "new_bonds_angstrom": {"Si90–Ge95": 2.6, "Si98–O108": 1.64, "Si98–S209": 2.13, "Si99–S209": 2.13}, "broken_bonds_angstrom": {"Si90–O108": 3.27, "Ge95–Si98": 3.42}}, {"eV_higher": 0.85, "net_spin_moment_mu_B": 0, "new_bonds_angstrom": {"Si90–Si97": 2.36, "Si98–O108": 1.62, "Si98–S209": 2.12, "Si99–S209": 2.15}, "broken_bonds_angstrom": {"Si90–Si98": 2.94, "Si97–O108": 3.4}}, {"eV_higher": 1.37, "net_spin_moment_mu_B": 0, "new_bonds_angstrom": {"Si92–O190": 1.65, "Si98–S209": 2.18, "Si99–Si131": 2.35, "Si99–S209": 2.13}, "broken_bonds_angstrom": {"Si92–Si99": 3.08, "Si131–O190": 3.06}}]}}, "run_times": ["r²SCAN relaxation in our DFT code, 12 runs (207 to 208 atoms): 57 to 494 s each on 16 vCPUs (AMD EPYC, Intel Xeon).", "search of the defect's forms with the learned potential PET-MAD, 4 runs (207 to 208 atoms): 185 to 295 s each on 16 vCPUs (AMD EPYC, Intel Xeon).", "r²SCAN single point with a search for lower states in our DFT code, 2 runs (207 to 208 atoms): 113 to 159 s each on 16 vCPUs (AMD EPYC).", "r²SCAN rough single points on the proposed forms in our DFT code, 6 runs (207 to 208 atoms): 72 to 279 s each on 16 vCPUs (AMD EPYC, AMD EPYC 9755, Intel Xeon, Intel Xeon 6975P-C).", "relaxations with a learned potential, and not DFT, 4 runs (207 to 208 atoms): 5 to 7 s each on one shared H100.", "HSE06 relaxation in our DFT code (208 atoms): 292 s on 16 vCPUs (AMD EPYC).", "HSE06 single point with a search for lower states in our DFT code, 2 runs (207 to 208 atoms): 31 to 32 s each on one H200.", "HSE06 relaxation in our DFT code (207 atoms): 20 s on one H200.", "HISS single point with a search for lower states in our DFT code (207 atoms): 59 s on one H200.", "HISS single point with a search for lower states in our DFT code, 2 runs (208 atoms): 56 to 64 s each on one H100.", "TASK single point with a search for lower states in our DFT code, 2 runs (207 to 208 atoms): 99 to 202 s each on 16 vCPUs (AMD EPYC).", "r²SCAN relaxation in our DFT code, 9 runs (208 atoms): 11 to 21 s each on one H100.", "r²SCAN single point with a search for lower states in our DFT code (208 atoms): 11 s on one H100.", "HSE06 relaxation in our DFT code, 2 runs (208 atoms): 17 to 24 s each on one H100.", "HSE06 single point with a search for lower states in our DFT code (208 atoms): 35 s on one H100."]}